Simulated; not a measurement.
{"formula": "ScMoO4", "space_group": "Pbcn", "property": "magnetic ground state among collinear orders", "method": {"name": "r²SCAN+U (U = 2.7 eV on Mo)", "program": "dft", "known_error": "On oxides and halides with a U in our tests, it told rightly whether a magnet has a net moment or is an antiferromagnet in 158 of 184, missed measured ordered moments by 0.3 μB on average, and gave an order to 10 of 11 that really have none. Its competing phases and elements may have used one too. Put on one zero, their energies agreed within 0.13 meV per atom in nine of ten, but about one magnetic run in fifty ended in another state."}, "notes": ["The moments are spins alone, and a site's is that within a sphere whose radius is about 0.4 of its atom's shortest bond. That holds only a third to three quarters of a 4d or 5d ion's spin.", "The gap in r²SCAN+U may be too narrow, but a U on Mo or W can also open a gap in a crystal that is really a metal.", "A U can give moments to a compound with one d electron that really has none, as it does the metal SrVO₃, and VO₂, whose ions really pair."], "caution": "Some of these results are doubtful; see the notes after them.", "values": {"magnetic_order": "antiferromagnetic", "kind_of_order_is_decided_in_this_method": true, "net_moment_μB_per_formula_unit": 0.0, "site_moments_μB": {"Mo": [0.55, -0.55]}, "list_of_orders": [{"order": "the ground state's order (spins opposed in none of the Mo–Mo pairs at 3.73 Å and all at 5.40 Å)", "energy_meV_per_magnetic_atom": -1.0}, {"order": "spins opposed in none of the Mo–Mo pairs at 3.73 Å and half at 5.40 Å", "energy_meV_per_magnetic_atom": -0.5}, {"order": "parallel spins", "energy_meV_per_magnetic_atom": 0}, {"order": "spins opposed in half of the Mo–Mo pairs at 3.73 Å and none at 5.40 Å", "energy_meV_per_magnetic_atom": 10.7}, {"order": "spins opposed in all of the Mo–Mo pairs at 3.73 Å and all at 5.40 Å", "energy_meV_per_magnetic_atom": 23}]}, "structure": {"cell": {"a": 4.747, "b": 5.75, "c": 10.144}, "sites": [["Sc", "4a", 0, 0, 0], ["Mo", "4c", 0, 0.3385, 0.25], ["O", "8d", 0.2041, 0.281, 0.0925], ["O", "8d", 0.2389, 0.0553, 0.3263]], "relaxed_in": "r²SCAN+U (U = 2.7 eV on Mo)", "starting_structure": "a calculated one from the Alexandria database"}, "ground_state": {"method": "r²SCAN+U", "program": "dft", "energy_above_hull_meV_per_atom": 37}, "notes_on_the_results": {"notes": ["By their coarse meshes of k-points, the list's energies can be several meV off.", "Spins are parallel out to 4.75 Å, and opposed in all of the Mo–Mo pairs at 5.40 Å and in all at 5.69 Å. The spins form alternating (001) layers, 5.1 Å apart.", "This is the lowest state found from 16 collinear starts. The list's distances and energies, per Mo, are from rougher runs with fewer k-points, on the structure relaxed from parallel spins. With the full k-points, and relaxed only where that promised a gain, this state lies 1.0 meV per Mo below parallel spins. Relaxing this order promised next to no gain, so its structure is the one to which the parallel start relaxed. The list leaves out further states, from +11.0 up.", "The electrons with a U may settle in several states, and this is the lowest that a search found in this cell."]}}